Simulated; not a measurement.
{"formula": "BaHg3Sb", "space_group": "I4mm", "property": "Mössbauer parameters", "of": {"nucleus": "121Sb"}, "method": {"name": "r²SCAN+rVV10", "program": "dft", "known_error": "In our tests its isomer shifts missed 16 measured ones by 0.5 mm/s on average, and its quadrupole couplings missed 83 measured ones of various elements, three of them Sb's, by 10% in the median."}, "notes": ["The parameters are for atoms at rest. Velocities are for the γ ray of 37.13 keV. The coupling is eQVzz, for the ground level's tabulated quadrupole moment Q of −543 mb (Stone, IAEA, INDC(NDS)-0833, 2021).", "The isomer shift is against InSb, from the density at the nucleus by a straight line that is fitted to the measured shifts of 16 sites. In our tests that line put InSb itself at +0.47 mm/s, and not at zero. How well it ranks similar crystals hasn't been tested.", "Spin–orbit coupling is left out, which can move the gradients at and beside Hg and Sb. In our tests it moved some heavy elements' by next to nothing, and Bi's in Bi₂Se₃ by over half."], "structure": {"cell": {"a": 4.899, "c": 12.259}, "sites": [["Ba", "2a", 0, 0, 0], ["Hg", "2a", 0, 0, 0.3849], ["Hg", "4b", 0, 0.5, 0.2646], ["Sb", "2a", 0, 0, 0.6133]], "relaxed_in": "r²SCAN+rVV10", "starting_structure": "a calculated one from the Alexandria database"}, "values": {"sites": {"Sb": {"isomer_shift_mm_per_s": -0.68, "quadrupole_coupling_mm_per_s": -7.28, "Vzz_1e21_V_per_m2": 16.6, "asymmetry": 0, "Vzz_axis": "along c (towards a neighbouring Hg)"}}}, "ground_state": {"method": "r²SCAN+rVV10", "program": "dft", "energy_above_hull_meV_per_atom": 0, "magnetic_order": "none"}, "notes_on_the_results": {"notes": ["By Löwdin's projections, Sb's valence shell holds 1.77 s and 4.17 p electrons, of which the p orbital along the axis of Vzz holds 1.31 electrons, and the two across it 1.43 each on average. These counts move charge from anions to cations, so they compare only between sites with like neighbours, and to about 0.03 electron. In our tests an imbalance of under 0.2 electron followed the gradient poorly. In a few test crystals an s electron was worth about −19 mm/s of shift, and a p electron +1.", "The remaining notes are on the crystal's structure and ground state.", "The crystal's relaxation began in space group Imm2 with 5 atoms in the primitive cell, and ended within 0.03 Å of the higher symmetry of space group I4mm."]}, "run_times": {"this_property": ["r²SCAN+rVV10 single point with electric field gradients (5 atoms, 3,087 k-points): 23 s on 16 vCPUs (Intel Xeon).", "r²SCAN+rVV10 single point with electric field gradients (5 atoms, 1,600 k-points): 37 s on 4 vCPUs (Intel Xeon).", "r²SCAN+rVV10 single point (5 atoms, 576 k-points): 30 s on 4 vCPUs (Intel Xeon).", "Together these used 11 vCPU-minutes."]}}